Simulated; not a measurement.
{"material": "amorphous Ta₆₄Nb₂₇Si₉ oxide", "family": "optical oxide films and glasses", "design": {"base": "Ta", "second": "Nb", "second_percent": 27, "third": "Si", "third_percent": 9, "fourth": null, "fourth_percent": 0}, "nominal_atomic_percent": {"Nb": 7.81, "O": 71.06, "Si": 2.6, "Ta": 18.52}, "method": "One cell of this glass, which learned potentials quenched from the melt and DFT then relaxed. One cell's values scatter about the glass's. Springs kept the hot anions from pairing. So fast a quench leaves more disorder than a real glass has, and the composition may really crystallise or unmix. VASP then calculated the cells in r²SCAN+rVV10 at one k-point, without spin. A learned potential proposes how the ions follow a strain or a field, and directions in which it slides are pinned. That can leave one cell's modulus a fifth too high. The moduli are Voigt's averages, an upper bound. Neighbours are counted within 1.32 times the cation's usual distance to its three nearest anions, and their means are over the cations. The mean bond length averages each kind of bond's median. The formation energy is from the elements' crystals and molecules, with no correction. The electrons' responses are plain r²SCAN's. The spectrum is of independent electrons on a finer mesh, with the empty bands raised by HSE06's shift. Tauc's line is fitted where α is 30,000 to 200,000 per cm, and no gap is given where it ends well below the cells' lowest transitions. The index is at 633 nm, from ε∞ in a finite field, with that spectrum's dispersion.", "check_against_measurements": {"summary": "Against measurements on dense films and bulk glasses of oxides and oxynitrides, this method's mean error, and its root-mean-square error in a change, were: density 1% low and 5% (45 cases); Young's modulus 18% low and 21% (29 cases); index 1% high and 3% (34 cases); dielectric constant κ 3% low and 37% (76 cases); Tauc gap 13% low and 23% (31 cases, and 1 with no value). Over amorphous materials of all sorts, they were 1% high and 2% for 50 bond lengths, and 1% high and 13% for 53 coordination numbers. No formation energy or thermal conductivity was compared.", "properties": {"density": {"bar": "met", "least_change_taken_as_resolved": "12%"}, "Young's modulus": {"bar": "missed, with an error in a change of 21% (23% among films), against a bar of 11% and 64% for predicting no change", "least_change_taken_as_resolved": "26%"}, "refractive index": {"bar": "missed, with an error in a change of 4.1% among films, against a bar of 3.5% and 19% for predicting no change", "least_change_taken_as_resolved": "7%"}, "dielectric constant κ": {"bar": "missed, with an error in a change of 37% (45% among films), against a bar of 15% and 90% for predicting no change", "least_change_taken_as_resolved": "57%"}, "Tauc gap": {"bar": "missed, with an error in a change of 23%, against a bar of 9% and 39% for predicting no change", "least_change_taken_as_resolved": "26%"}, "mean bond length": {"bar": "missed, with an error in a change of 2.7% among films, against a bar of 2% and 22% for predicting no change", "least_change_taken_as_resolved": "4%"}, "mean coordination number": {"bar": "missed, with an error in a change of 13% (15% among films), against a bar of 10% and 69% for predicting no change", "least_change_taken_as_resolved": "17%"}}}, "atoms_in_the_cell": {"Nb": 7, "O": 71, "Si": 3, "Ta": 19}, "density_g_per_cm3": 6.273, "youngs_modulus_gpa": 92.959, "mean_coordination": 5.414, "mean_bond_length_angstrom": 1.922, "formation_energy_ev_per_atom": -2.966, "bulk_modulus_gpa": 73.209, "shear_modulus_gpa": 36.076, "failures": [], "structure_from_the_learned_potential": {"cubic_cell_side_angstrom": 11.22, "positions_angstrom": {"Nb": [[1.552, 10.63, 1.74], [2.395, 4.928, 4.871], [3.59, 7.943, 9.106], [8.032, 1.442, 8.739], [4.906, 9.865, 0.845], [3.285, 2.899, 7.895], [1.209, 5.334, 9.025]], "O": [[6.035, 10.223, 2.493], [7.259, 3.692, 4.125], [4.517, 2.288, 9.291], [2.172, 1.542, 7.414], [0.016, 2.006, 6.029], [5.691, 1.43, 4.033], [8.665, 3.85, 1.734], [2.601, 4.136, 6.475], [8.344, 1.132, 4.901], [6.361, 2.684, 1.42], [3.001, 4.789, 1.202], [10.451, 10.892, 9.439], [1.023, 6.363, 2.313], [4.719, 4.498, 7.878], [7.546, 0.004, 7.739], [9.358, 3.673, 6.279], [6.743, 9.395, 9.219], [1.964, 8.983, 9.036], [8.615, 9.851, 3.763], [6.746, 2.315, 10.28], [7.338, 5.174, 9.004], [4.824, 8.36, 7.792], [4.334, 4.288, 4.363], [2.9, 2.225, 0.123], [3.937, 7.398, 1.721], [0.607, 5.604, 5.361], [8.886, 3.624, 10.479], [10.267, 8.57, 7.532], [0.488, 3.706, 1.326], [0.013, 10.826, 4.663], [9.776, 5.633, 3.795], [1.928, 3.672, 3.594], [2.9, 0.322, 5.074], [3.404, 10.163, 1.955], [2.912, 6.736, 4.312], [4.35, 6.651, 10.261], [8.413, 0.727, 10.54], [8.822, 9.643, 0.209], [1.285, 6.14, 10.723], [5.203, 0.384, 0.208], [10.836, 8.37, 10.309], [1.609, 8.52, 0.961], [10.279, 3.023, 3.517], [7.018, 2.717, 7.824], [6.243, 10.516, 5.358], [2.4, 3.928, 9.304], [10.764, 10.576, 1.99], [10.646, 7.92, 4.766], [9.366, 6.44, 6.403], [5.65, 5.126, 2.134], [9.732, 1.978, 8.181], [7.901, 6.668, 0.016], [1.695, 1.171, 2.356], [7.653, 8.489, 6.727], [4.145, 2.655, 2.128], [4.784, 10.924, 7.269], [6.238, 8.521, 0.521], [10.056, 1.638, 0.764], [10.322, 8.131, 2.046], [4.596, 2.244, 6.455], [0.867, 10.483, 7.215], [7.978, 0.978, 2.178], [5.172, 4.235, 10.828], [0.955, 10.992, 0.028], [0.299, 3.974, 7.86], [8.492, 7.409, 8.944], [1.393, 9.204, 3.317], [10.115, 5.76, 0.673], [2.318, 6.589, 8.224], [4.036, 9.249, 10.497], [10.466, 5.774, 9.18]], "Si": [[10.543, 2.966, 7.162], [10.405, 6.355, 5.13], [8.905, 7.675, 7.372]], "Ta": [[8.128, 2.302, 0.631], [5.992, 3.894, 8.983], [5.551, 3.535, 3.236], [2.318, 7.614, 2.734], [4.461, 5.747, 0.783], [4.707, 0.655, 5.592], [1.141, 0.478, 5.894], [0.141, 7.361, 0.593], [6.284, 9.717, 7.364], [10.142, 11.128, 0.142], [7.199, 11.178, 3.578], [4.824, 2.253, 0.138], [0.18, 9.453, 8.728], [8.899, 5.468, 10.107], [10.268, 4.575, 2.253], [8.84, 2.859, 4.668], [10.406, 9.352, 3.571], [7.691, 8.447, 10.568], [2.153, 2.954, 1.746]]}}, "structure_relaxed_by_dft": {"cubic_cell_side_angstrom": 11.201, "positions_angstrom": {"Nb": [[1.541, 10.58, 1.743], [2.383, 4.879, 4.873], [3.587, 7.937, 9.092], [8.044, 1.452, 8.735], [4.899, 9.84, 0.869], [3.282, 2.876, 7.902], [1.227, 5.325, 9.007]], "O": [[6.039, 10.238, 2.477], [7.259, 3.718, 4.11], [4.527, 2.262, 9.282], [2.161, 1.531, 7.374], [0.009, 2.028, 5.983], [5.7, 1.463, 4.014], [8.726, 3.85, 1.737], [2.575, 4.106, 6.487], [8.357, 1.186, 4.87], [6.378, 2.702, 1.433], [3.004, 4.775, 1.21], [10.439, 10.925, 9.409], [0.921, 6.273, 2.321], [4.688, 4.476, 7.877], [7.551, 0.008, 7.73], [9.34, 3.699, 6.251], [6.723, 9.4, 9.226], [1.941, 8.952, 9.035], [8.591, 9.832, 3.758], [6.746, 2.325, 10.277], [7.304, 5.2, 8.991], [4.815, 8.371, 7.77], [4.307, 4.265, 4.364], [2.904, 2.192, 0.105], [3.885, 7.376, 1.726], [0.595, 5.571, 5.373], [8.887, 3.614, 10.421], [10.218, 8.591, 7.523], [0.519, 3.694, 1.26], [0.004, 10.791, 4.637], [9.719, 5.553, 3.853], [1.906, 3.649, 3.576], [2.894, 0.325, 5.024], [3.386, 10.098, 1.969], [2.868, 6.691, 4.3], [4.359, 6.641, 10.231], [8.406, 0.747, 10.535], [8.769, 9.654, 0.239], [1.303, 6.156, 10.696], [5.211, 0.367, 0.211], [10.766, 8.41, 10.289], [1.574, 8.459, 0.966], [10.351, 3.022, 3.47], [7.019, 2.72, 7.822], [6.244, 10.531, 5.348], [2.377, 3.887, 9.306], [10.744, 10.555, 1.994], [10.591, 7.874, 4.77], [9.34, 6.415, 6.444], [5.637, 5.12, 2.14], [9.738, 1.986, 8.158], [7.898, 6.651, 0.038], [1.694, 1.145, 2.356], [7.62, 8.476, 6.715], [4.151, 2.622, 2.112], [4.768, 10.929, 7.253], [6.196, 8.456, 0.546], [10.073, 1.642, 0.761], [10.273, 8.098, 2.036], [4.596, 2.264, 6.434], [0.871, 10.473, 7.176], [7.993, 0.992, 2.175], [5.15, 4.221, 10.822], [0.961, 10.94, 0.028], [0.286, 4.003, 7.833], [8.467, 7.407, 8.949], [1.36, 9.142, 3.312], [10.102, 5.719, 0.636], [2.356, 6.56, 8.196], [4.024, 9.236, 10.488], [10.469, 5.81, 9.168]], "Si": [[10.525, 2.983, 7.131], [10.364, 6.309, 5.162], [8.872, 7.674, 7.376]], "Ta": [[8.154, 2.343, 0.642], [5.984, 3.895, 8.983], [5.553, 3.516, 3.242], [2.249, 7.535, 2.725], [4.462, 5.745, 0.788], [4.694, 0.675, 5.572], [1.137, 0.494, 5.848], [0.087, 7.342, 0.542], [6.273, 9.722, 7.36], [10.121, 11.106, 0.141], [7.211, 11.188, 3.584], [4.845, 2.239, 0.146], [0.178, 9.48, 8.69], [8.893, 5.475, 10.085], [10.36, 4.6, 2.265], [8.873, 2.911, 4.609], [10.376, 9.306, 3.564], [7.661, 8.436, 10.572], [2.164, 2.916, 1.723]]}}, "run_times": ["melt and quench on the learned potential PET-MAD-S 1.6, 6 runs (97 to 100 atoms): 4,033 to 11,527 s each on 4 vCPUs (AMD EPYC, Intel Xeon).", "r²SCAN+rVV10 relaxation in VASP, 6 runs (97 to 100 atoms): 725 to 2,838 s each on 16 vCPUs (AMD EPYC, Intel Xeon).", "r²SCAN response to a field in VASP, 4 runs (97 to 100 atoms): 1,332 to 3,751 s each on 16 vCPUs (AMD EPYC, Intel Xeon).", "r²SCAN+rVV10 force constants in VASP, 4 runs (97 to 100 atoms): 517 to 873 s each on 16 vCPUs (AMD EPYC, Intel Xeon).", "r²SCAN+rVV10 elastic constants in VASP, 6 runs (97 to 100 atoms): 805 to 1,284 s each on 16 vCPUs (AMD EPYC, Intel Xeon).", "HSE06 levels in VASP, 4 runs (97 to 100 atoms): 195 to 407 s each on 16 vCPUs (AMD EPYC, Intel Xeon).", "r²SCAN optical spectrum in VASP, 4 runs (97 to 100 atoms): 756 to 1,212 s each on 16 vCPUs (AMD EPYC, Intel Xeon).", "r²SCAN response to a field in VASP (again, by damped steps, as the Born charges had missed their sum rule) (97 atoms): 3,098 s on 16 vCPUs (Intel Xeon)."]}